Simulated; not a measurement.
{"formula": "PdAuTe4", "space_group": "C2/m", "property": "Bader charges", "method": {"name": "r²SCAN+rVV10, with Bader's analysis of the density", "program": "our DFT code", "known_error": "In our tests on over 100 crystals, our DFT code's and VASP's mean charges of an element differed by 0.01 e in the median, and by about 0.3 e at most, in perchlorates, where our DFT code's match a calculation with all the electrons."}, "notes": ["A Bader charge is not an oxidation state: in a salt it's usually smaller, and in an alloy it also counts how the atoms share the space.", "Our own script averages the atoms' charges, and gives any maximum of the density on a bond between two like atoms of a non-metal or metalloid to those atoms.", "Electrons between the atoms, as in an electride, count as an atom's unless the density has a maximum there.", "The values leave out spin–orbit coupling."], "structure": {"cell": {"a": 12.571, "b": 4.11, "c": 7.154, "beta": 124.5}, "sites": [["Pd", "2a", 0, 0, 0], ["Au", "2d", 0, 0.5, 0.5], ["Te", "4i", 0.1463, 0, 0.4569], ["Te", "4i", 0.3697, 0, 0.0403]], "relaxed_in": "r²SCAN+rVV10", "starting_structure": "a calculated one from the Alexandria database"}, "values": {"mean_charges_e": {"Pd": -0.15, "Au": -0.3, "Te": 0.11}, "mean_basin_volumes_Å3": {"Pd": 18.4, "Au": 22.6, "Te": 27.8}}, "ground_state": {"method": "r²SCAN+rVV10", "program": "our DFT code", "energy_above_hull_meV_per_atom": 6, "magnetic_order": "none"}, "run_times": {"this_property": ["Our DFT code, r²SCAN+rVV10 single point with Bader charges (6 atoms, 576 k-points): 12 s on 16 vCPUs (AMD EPYC)."]}}